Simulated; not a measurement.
{"material": "LaAl₀.₂₅Sc₀.₇₅O₃/PbTiO₃ on SrTiO₃(001)", "family": "junctions of perovskite oxides", "design": {"substrate": "SrTiO3", "face": "001", "first": "LaAl0.25Sc0.75O3", "second": "PbTiO3"}, "junction": "LaAl₀.₂₅Sc₀.₇₅O₃/PbTiO₃ on SrTiO₃(001)", "structure": "perovskite", "substrate": "SrTiO₃", "face": "(001)", "method": {"program": "dft", "version": "0.2.0 for most permittivities and relaxations of superlattices", "settings": "PAW at 520 eV. Each layer is relaxed in r²SCAN as a strained bulk crystal. Its band edges are those of a dielectric-dependent hybrid, which is PBE0 with its share of exact exchange set once to the inverse of the layer's electronic permittivity in r²SCAN. r²SCAN adds the shifts from a finer k-mesh and from spin–orbit coupling. The potentials at the atoms of an r²SCAN superlattice line up the two layers, whose middles are held while the interfaces relax, and the barriers are the mean of its two interfaces'."}, "check_against_measurements": {"summary": "The barrier for holes was compared with five measured junctions (Schafranek et al., 2011; Treske et al., 2015; Baniecki et al., 2017; Kim et al., 2019; Hoffmann et al., 2026), which are too few for a verdict. Two of the five are photoemission values that their authors think 0.3 and 0.4 eV too small, and two more junctions were left out since laboratories disagree. Its mean error was 0.58 eV in a value, more than the measured values' mean size of 0.34 eV, and 0.43 eV in a change between two junctions, which beats predicting no change (0.73 eV) only through one of the five. Two barriers calculated as 1.1 eV were measured as 0.16 and 0.30 eV, and one calculated as −0.54 eV as 0.15 eV. HSE06, which hadn't been chosen beforehand, did better on the same five, with 0.37 eV in a value and 0.16 eV in a change. The barrier for electrons did worse than predicting no change, with a mean error of 1.2 eV on six junctions, whose values were derived from valence offsets and gaps, or from tunnelling fits that their authors call underestimates (Kim et al., 2017 and 2019; Cho et al., 2021). Alloys and the gaps are unchecked.", "properties": {"barrier for holes": {"bar": "missed, with too few cases, an error in a change of 0.43 eV, against a bar of 0.35 and 0.73 for predicting no change, and an error in a value of 0.58 eV, against a bar of 0.17", "least_change_taken_as_resolved": "0.75 eV"}}, "failed": {"barrier for electrons": "an error in a change of 0.83 eV, against a bar of 0.13 and 0.27 for predicting no change"}}, "warnings": "An alloy is one small ordered cell, the interfaces are undoped, and the atoms don't vibrate. Whether a layer could be grown, or would relax its strain, separate or take another structure, is untested. Each bulk layer keeps a centre of inversion, so a ferroelectric is calculated unpolarised. The superlattice's free planes can polarise. In five junctions with a titanate, barring their moves in the plane changed the r²SCAN line-up by up to 0.05 eV. Relaxed in the DFT code's r²SCAN, eleven alloys' lattice constants lay from 0.1% below to 0.8% above the interpolated ones, so an alloy's strains can be out by that much. Two B cations in equal amounts are in rock-salt order, whose gap may be far from a random alloy's. The layers share an AO plane at one interface and a BO₂ plane at the other, and the barriers are the mean of the two. Those planes leave no charge even where the cations' valences differ, so any electron gas is left out.", "definitions": "The barrier for electrons is the second layer's conduction edge less the first's, and that for holes is the first's valence edge less the second's. Of the four methods, the last is the result, and the only one that the check against measurements speaks of. The substrate only sets the lattice in the plane. Strain is positive under tension, against a lattice that in an alloy is interpolated linearly between calculated ones.", "barriers_from_the_first_layer_into_the_second_eV": {"r²SCAN": {"electrons": -2.415, "holes": -0.349}, "HSE06": {"electrons": -2.572, "holes": -0.679}, "dielectric-dependent hybrid": {"electrons": -2.844, "holes": -1.002}, "that hybrid with spin–orbit coupling": {"electrons": -2.888, "holes": -0.99}}, "calculated_alignment": "straddling (type I)", "layers": [{"material": "LaAl₀.₂₅Sc₀.₇₅O₃", "is_an_ordered_model_of_an_alloy": true, "strains_along_the_cell_vectors_in_the_plane_percent": [-2.06, -2.06], "principal_strains_in_the_plane_percent": [-2.06, -2.06], "strain_along_the_growth_percent": 2.03, "mean_bonds_A": {"Al–O": 1.935, "Sc–O": 2.071}, "mean_B_O_B_angles_degrees": {"in the plane": 152.2, "across the plane": 155.3}, "electronic_permittivity_r2scan": 4.61, "share_of_exact_exchange": 0.217, "orbitals_of_the_edges_r2scan": {"valence": {"O 2p": 0.97, "Sc 3p": 0.005, "La 5p": 0.009, "La 5d": 0.01, "La 4f": 0.006}, "conduction": {"O 2p": 0.04, "Sc 3d": 0.551, "La 5d": 0.166, "La 4f": 0.24}}, "gap_eV": {"r²SCAN": 4.573, "HSE06": 5.872, "dielectric-dependent hybrid": 6.288, "that hybrid with spin–orbit coupling": 6.288}, "structure_before_relaxing_A": {"symbols": ["O", "O", "O", "O", "O", "O", "O", "O", "O", "O", "O", "O", "Al", "Sc", "Sc", "Sc", "La", "La", "La", "La"], "cell": [[5.524, 0.0, 0.0], [0.0, 5.524, 0.0], [0.0, 0.0, 8.077089]], "positions": [[1.2429, 1.5191, -0.201906], [4.0049, 1.2429, 0.201906], [1.5191, 4.2811, -0.201906], [4.2811, 4.0049, 0.201906], [0.276229, 0.0, 2.019272], [2.485771, 2.762, 2.019272], [1.2429, 1.5191, 4.24045], [4.0049, 1.2429, 3.836638], [1.5191, 4.2811, 4.24045], [4.2811, 4.0049, 3.836638], [-0.276229, 0.0, 6.057817], [3.038229, 2.762, 6.057817], [0.0, 0.0, 0.0], [2.762, 2.762, 0.0], [0.0, 0.0, 4.038544], [2.762, 2.762, 4.038544], [2.762, 0.0, 2.019272], [0.0, 2.762, 2.019272], [2.762, 0.0, 6.057817], [0.0, 2.762, 6.057817]]}, "structure_after_relaxing_A": {"symbols": ["O", "O", "O", "O", "O", "O", "O", "O", "O", "O", "O", "O", "Al", "Sc", "Sc", "Sc", "La", "La", "La", "La"], "cell": [[5.524, 0.0, 0.0], [0.0, 5.524, 0.0], [0.032556, 0.026414, 8.139191]], "positions": [[1.194617, 1.503648, 7.813342], [4.063077, 1.171045, 0.327018], [1.49348, 4.379369, 7.812172], [4.361939, 4.046766, 0.325849], [0.443885, 0.093192, 1.944661], [2.332734, 2.862204, 2.022139], [1.086964, 1.703028, 4.439573], [3.851576, 1.081355, 3.68988], [1.704981, 4.469059, 4.449311], [4.469593, 3.847386, 3.699618], [5.112671, -0.066778, 6.19453], [3.223822, 2.68821, 6.117051], [-0.0, -0.0, -0.0], [2.762, 2.762, -0.0], [0.016278, 0.013207, 4.069595], [2.778278, 2.775207, 4.069595], [2.816431, -0.147426, 1.981246], [-0.031949, 2.597366, 1.976194], [2.740126, 0.17384, 6.157945], [0.064505, 2.953048, 6.162997]]}}, {"material": "PbTiO₃", "is_an_ordered_model_of_an_alloy": false, "strains_along_the_cell_vectors_in_the_plane_percent": [-0.72, -0.72], "principal_strains_in_the_plane_percent": [-0.72, -0.72], "strain_along_the_growth_percent": 0.75, "mean_bonds_A": {"Ti–O": 1.966}, "mean_B_O_B_angles_degrees": {"in the plane": 171.3, "across the plane": 179.8}, "electronic_permittivity_r2scan": 7.59, "share_of_exact_exchange": 0.132, "orbitals_of_the_edges_r2scan": {"valence": {"O 2p": 0.729, "Pb 6s": 0.269}, "conduction": {"Ti 3d": 0.999}}, "gap_eV": {"r²SCAN": 1.809, "HSE06": 2.621, "dielectric-dependent hybrid": 2.442, "that hybrid with spin–orbit coupling": 2.41}, "structure_before_relaxing_A": {"symbols": ["O", "O", "O", "O", "O", "O", "O", "O", "O", "O", "O", "O", "Ti", "Ti", "Ti", "Ti", "Pb", "Pb", "Pb", "Pb"], "cell": [[5.524, 0.0, 0.0], [0.0, 5.524, 0.0], [0.0, 0.0, 7.903139]], "positions": [[1.2429, 1.5191, -0.197571], [4.0049, 1.2429, 0.197571], [1.5191, 4.2811, -0.197571], [4.2811, 4.0049, 0.197571], [0.276211, 0.0, 1.975785], [2.485789, 2.762, 1.975785], [1.5191, 1.2429, 4.14914], [4.2811, 1.5191, 3.753999], [1.2429, 4.0049, 4.14914], [4.0049, 4.2811, 3.753999], [-0.276211, 0.0, 5.927354], [3.038211, 2.762, 5.927354], [0.0, 0.0, 0.0], [2.762, 2.762, 0.0], [0.0, 0.0, 3.951569], [2.762, 2.762, 3.951569], [2.762, 0.0, 1.975785], [0.0, 2.762, 1.975785], [2.762, 0.0, 5.927354], [0.0, 2.762, 5.927354]]}, "structure_after_relaxing_A": {"symbols": ["O", "O", "O", "O", "O", "O", "O", "O", "O", "O", "O", "O", "Ti", "Ti", "Ti", "Ti", "Pb", "Pb", "Pb", "Pb"], "cell": [[5.524, 0.0, 0.0], [0.0, 5.524, 0.0], [0.0, -0.000672, 7.927784]], "positions": [[1.275947, 1.485381, 7.925175], [4.037947, 1.275946, 0.002609], [1.486053, 4.247381, 7.925175], [4.248053, 4.037946, 0.002609], [0.004009, -0.000168, 1.981946], [2.757991, 2.761832, 1.981946], [1.486053, 1.27561, 3.966501], [4.248053, 1.485717, 3.961283], [1.275947, 4.03761, 3.966501], [4.037947, 4.247717, 3.961283], [5.519991, -0.000504, 5.945838], [2.766009, 2.761496, 5.945838], [-0.0, -0.0, -0.0], [2.762, 2.762, -0.0], [0.0, -0.000336, 3.963892], [2.762, 2.761664, 3.963892], [2.761705, -0.000168, 1.981946], [0.000295, 2.761832, 1.981946], [2.762295, -0.000504, 5.945838], [-0.000295, 2.761496, 5.945838]]}}], "superlattice": {"thicknesses_A": {"LaAl₀.₂₅Sc₀.₇₅O₃": 22.4, "PbTiO₃": 25.8}, "atoms_held": [1, 3, 6, 8, 11, 14, 17, 20, 23, 26, 29, 31, 34, 36, 39, 42, 45, 48, 51, 53, 56, 59, 63, 66, 70, 73, 76, 79, 82, 85, 89, 92, 95, 98, 102, 105, 108, 111, 115, 118], "structure_before_relaxing_A": {"symbols": ["O", "O", "O", "O", "O", "O", "O", "O", "O", "O", "O", "O", "O", "O", "O", "O", "O", "O", "O", "O", "O", "O", "O", "O", "O", "O", "O", "O", "O", "O", "O", "O", "O", "Al", "Al", "Al", "Sc", "Sc", "Sc", "Sc", "Sc", "Sc", "Sc", "Sc", "La", "La", "La", "La", "La", "La", "La", "La", "La", "La", "La", "O", "O", "O", "O", "O", "O", "O", "O", "O", "O", "O", "O", "O", "O", "O", "O", "O", "O", "O", "O", "O", "O", "O", "O", "O", "O", "O", "O", "O", "O", "O", "O", "O", "O", "O", "O", "O", "O", "O", "Ti", "Ti", "Ti", "Ti", "Ti", "Ti", "Ti", "Ti", "Ti", "Ti", "Ti", "Ti", "Ti", "Pb", "Pb", "Pb", "Pb", "Pb", "Pb", "Pb", "Pb", "Pb", "Pb", "Pb", "Pb", "Pb"], "cell": [[5.524, 0.0, 0.0], [0.0, 5.524, 0.0], [0.089529, 0.070454, 48.148073]], "positions": [[1.25159, 1.547688, 47.822224], [1.194617, 1.503648, 7.813342], [1.227173, 1.530062, 15.952533], [4.095633, 1.197459, 8.466209], [4.128189, 1.223873, 16.6054], [1.550453, 4.423409, 47.821054], [1.49348, 4.379369, 7.812172], [1.526036, 4.405783, 15.951363], [4.394495, 4.07318, 8.46504], [4.427051, 4.099594, 16.604231], [0.443885, 0.093192, 1.944661], [0.476441, 0.119606, 10.083852], [0.508997, 0.14602, 18.223043], [2.332734, 2.862204, 2.022139], [2.36529, 2.888618, 10.16133], [2.397846, 2.915032, 18.300521], [1.086964, 1.703028, 4.439573], [1.11952, 1.729442, 12.578764], [1.152076, 1.755856, 20.717955], [3.851576, 1.081355, 3.68988], [3.884132, 1.107769, 11.829071], [3.916688, 1.134183, 19.968262], [1.704981, 4.469059, 4.449311], [1.737537, 4.495473, 12.588502], [1.770093, 4.521887, 20.727693], [4.469593, 3.847386, 3.699618], [4.502149, 3.8738, 11.838809], [4.534705, 3.900214, 19.978], [5.112671, 5.457222, 6.19453], [5.145227, 5.483636, 14.333721], [3.223822, 2.68821, 6.117051], [3.256378, 2.714624, 14.256242], [3.288934, 2.741038, 22.395433], [-0.0, 0.0, 0.0], [0.032556, 0.026414, 8.139191], [0.065112, 0.052828, 16.278382], [2.794556, 2.788414, 8.139191], [2.827112, 2.814828, 16.278382], [0.016278, 0.013207, 4.069595], [0.048834, 0.039621, 12.208786], [0.08139, 0.066035, 20.347977], [2.778278, 2.775207, 4.069595], [2.810834, 2.801621, 12.208786], [2.84339, 2.828035, 20.347977], [2.816431, 5.376574, 1.981246], [2.848987, 5.402988, 10.120437], [2.881543, 5.429402, 18.259628], [5.492051, 2.597366, 1.976194], [5.524607, 2.62378, 10.115385], [5.557163, 2.650194, 18.254576], [2.740126, 0.17384, 6.157945], [2.772682, 0.200254, 14.297136], [0.064505, 2.953048, 6.162997], [0.097061, 2.979462, 14.302188], [0.129617, 3.005876, 22.441379], [1.365476, 1.558524, 24.362112], [1.365476, 1.557852, 32.289896], [1.365476, 1.55718, 40.21768], [4.127476, 1.348417, 24.36733], [4.127476, 1.347745, 32.295114], [4.127476, 1.347073, 40.222898], [4.037947, 1.275946, 0.002609], [1.575582, 4.320524, 24.362112], [1.575582, 4.319852, 32.289896], [1.575582, 4.31918, 40.21768], [4.337582, 4.110417, 24.36733], [4.337582, 4.109745, 32.295114], [4.337582, 4.109073, 40.222898], [4.248053, 4.037946, 0.002609], [0.093538, 0.072303, 26.346667], [0.093538, 0.071631, 34.274451], [0.093538, 0.070959, 42.202235], [2.84752, 2.834303, 26.346667], [2.84752, 2.833631, 34.274451], [2.84752, 2.832959, 42.202235], [1.575582, 1.348081, 28.331222], [1.575582, 1.347409, 36.259006], [1.575582, 1.346737, 44.18679], [4.337582, 1.558188, 28.326004], [4.337582, 1.557516, 36.253788], [4.337582, 1.556844, 44.181572], [1.365476, 4.110081, 28.331222], [1.365476, 4.109409, 36.259006], [1.365476, 4.108737, 44.18679], [4.127476, 4.320188, 28.326004], [4.127476, 4.319516, 36.253788], [4.127476, 4.318844, 44.181572], [0.08552, 0.072639, 22.382775], [0.08552, 0.071967, 30.310559], [0.08552, 0.071295, 38.238343], [5.60952, 0.070623, 46.166127], [2.855538, 2.833967, 30.310559], [2.855538, 2.833295, 38.238343], [2.855538, 2.832623, 46.166127], [0.089529, 0.072471, 24.364721], [0.089529, 0.071799, 32.292505], [0.089529, 0.071127, 40.220289], [2.851529, 2.834471, 24.364721], [2.851529, 2.833799, 32.292505], [2.851529, 2.833127, 40.220289], [2.762, 2.762, 0.0], [0.089529, 0.072135, 28.328613], [0.089529, 0.071463, 36.256397], [0.089529, 0.070791, 44.184181], [2.851529, 2.834135, 28.328613], [2.851529, 2.833463, 36.256397], [2.851529, 2.832791, 44.184181], [2.851234, 0.072303, 26.346667], [2.851234, 0.071631, 34.274451], [2.851234, 0.070959, 42.202235], [0.089824, 2.834303, 26.346667], [0.089824, 2.833631, 34.274451], [0.089824, 2.832959, 42.202235], [2.851824, 0.072639, 22.382775], [2.851824, 0.071967, 30.310559], [2.851824, 0.071295, 38.238343], [2.851824, 0.070623, 46.166127], [0.089234, 2.833967, 30.310559], [0.089234, 2.833295, 38.238343], [0.089234, 2.832623, 46.166127]]}, "structure_after_relaxing_A": {"symbols": ["O", "O", "O", "O", "O", "O", "O", "O", "O", "O", "O", "O", "O", "O", "O", "O", "O", "O", "O", "O", "O", "O", "O", "O", "O", "O", "O", "O", "O", "O", "O", "O", "O", "Al", "Al", "Al", "Sc", "Sc", "Sc", "Sc", "Sc", "Sc", "Sc", "Sc", "La", "La", "La", "La", "La", "La", "La", "La", "La", "La", "La", "O", "O", "O", "O", "O", "O", "O", "O", "O", "O", "O", "O", "O", "O", "O", "O", "O", "O", "O", "O", "O", "O", "O", "O", "O", "O", "O", "O", "O", "O", "O", "O", "O", "O", "O", "O", "O", "O", "O", "Ti", "Ti", "Ti", "Ti", "Ti", "Ti", "Ti", "Ti", "Ti", "Ti", "Ti", "Ti", "Ti", "Pb", "Pb", "Pb", "Pb", "Pb", "Pb", "Pb", "Pb", "Pb", "Pb", "Pb", "Pb", "Pb"], "cell": [[5.524, 0.0, 0.0], [0.0, 5.524, 0.0], [0.089529, 0.070454, 48.148073]], "positions": [[1.495526, 1.433822, 48.116884], [1.194617, 1.503648, 7.813342], [1.232762, 1.523619, 15.943914], [4.095633, 1.197459, 8.466209], [4.134098, 1.237238, 16.576345], [1.476649, 4.228004, 48.106439], [1.49348, 4.379369, 7.812172], [1.518508, 4.403072, 15.955108], [4.394495, 4.07318, 8.46504], [4.414376, 4.107937, 16.599141], [0.319012, 0.060449, 1.959856], [0.476441, 0.119606, 10.083852], [0.467349, 0.146373, 18.190462], [2.473689, 2.822415, 1.974523], [2.36529, 2.888618, 10.16133], [2.424451, 2.866958, 18.285386], [1.057595, 1.741258, 4.36747], [1.11952, 1.729442, 12.578764], [1.0711, 1.823605, 20.645243], [3.782546, 1.030584, 3.747324], [3.884132, 1.107769, 11.829071], [3.933807, 1.144867, 19.940404], [1.723389, 4.49742, 4.369334], [1.737537, 4.495473, 12.588502], [1.837354, 4.574993, 20.428206], [4.520824, 3.800703, 3.751394], [4.502149, 3.8738, 11.838809], [4.574777, 3.850272, 20.101123], [5.125173, 5.464079, 6.189025], [5.145227, 5.483636, 14.333721], [3.202462, 2.698345, 6.107148], [3.256378, 2.714624, 14.256242], [3.111998, 2.923822, 22.44484], [0.021222, -0.030986, 0.054498], [0.032556, 0.026414, 8.139191], [0.052982, 0.058277, 16.263105], [2.794556, 2.788414, 8.139191], [2.828446, 2.811907, 16.269433], [-0.008311, 0.032176, 4.065106], [0.048834, 0.039621, 12.208786], [0.097637, 0.051249, 20.277929], [2.794379, 2.785786, 4.061382], [2.810834, 2.801621, 12.208786], [2.8168, 2.802244, 20.328364], [2.770392, 5.454243, 1.938697], [2.848987, 5.402988, 10.120437], [2.851345, 5.436638, 18.226884], [5.526584, 2.707175, 1.944503], [5.524607, 2.62378, 10.115385], [5.549624, 2.660412, 18.262679], [2.737429, 0.171831, 6.137106], [2.772682, 0.200254, 14.297136], [0.061461, 2.953904, 6.148153], [0.097061, 2.979462, 14.302188], [0.038883, 2.910257, 22.41521], [1.532212, 1.462566, 24.207646], [1.365476, 1.557852, 32.289896], [1.391622, 1.592937, 40.205862], [4.375619, 1.569785, 24.384467], [4.127476, 1.347745, 32.295114], [4.182796, 1.443871, 40.267118], [4.182352, 1.383134, 0.272586], [1.462122, 4.180559, 24.253931], [1.575582, 4.319852, 32.289896], [1.5864, 4.359304, 40.216604], [4.262028, 4.251824, 24.522998], [4.337582, 4.109745, 32.295114], [4.310002, 4.190944, 40.253725], [4.182189, 4.166914, 0.293455], [0.255498, 0.119138, 26.361826], [0.093538, 0.071631, 34.274451], [0.186299, 0.156669, 42.229412], [2.868841, 2.774724, 26.354626], [2.84752, 2.833631, 34.274451], [2.808162, 2.911803, 42.24502], [1.591578, 1.389665, 28.384672], [1.575582, 1.347409, 36.259006], [1.476969, 1.514874, 44.310792], [4.339981, 1.510672, 28.324402], [4.337582, 1.557516, 36.253788], [4.284343, 1.531668, 44.18116], [1.508487, 4.200198, 28.35027], [1.365476, 4.109409, 36.259006], [1.510494, 4.288358, 44.309644], [4.268195, 4.237851, 28.282019], [4.127476, 4.319516, 36.253788], [4.228178, 4.27814, 44.185661], [-0.059427, -0.048788, 22.433168], [0.132321, 0.055689, 30.31653], [0.08552, 0.071295, 38.238343], [5.511869, 0.135542, 46.258158], [2.935265, 2.846408, 30.318273], [2.855538, 2.833295, 38.238343], [3.013886, 2.895844, 46.225431], [-0.008699, 0.101128, 24.352972], [0.089529, 0.071799, 32.292505], [0.081179, -0.01369, 40.261857], [2.78345, 2.857187, 24.36237], [2.851529, 2.833799, 32.292505], [2.831646, 2.754691, 40.218023], [2.725793, 2.723616, 0.002689], [0.001891, 0.098968, 28.327028], [0.089529, 0.071463, 36.256397], [0.056376, -0.032531, 44.31437], [2.751726, 2.849665, 28.336016], [2.851529, 2.833463, 36.256397], [2.845508, 2.732171, 44.200278], [2.672697, 0.134927, 26.379547], [2.851234, 0.071631, 34.274451], [2.774062, -0.123691, 42.236299], [-0.101669, 2.889116, 26.365668], [0.089824, 2.833631, 34.274451], [0.04727, 2.617927, 42.231163], [2.780058, 0.076584, 22.270712], [2.725623, 0.085365, 30.323475], [2.851824, 0.071295, 38.238343], [2.790751, -0.098465, 46.223972], [-0.040791, 2.861082, 30.326992], [0.089234, 2.833295, 38.238343], [0.048975, 2.657494, 46.213882]]}}, "run_times": ["r²SCAN relaxation of a strained layer in the DFT code, 4 runs (20 atoms): 54 to 103 s each on 16 vCPUs (AMD EPYC).", "r²SCAN bands and permittivity of a strained layer in the DFT code, 2 runs (20 atoms): 115 to 157 s each on 16 vCPUs (AMD EPYC, Intel Xeon).", "r²SCAN, HSE06, dielectric-dependent hybrid and spin–orbit levels of a strained layer in the DFT code, 2 runs (20 atoms): 142 to 298 s each on 16 vCPUs (AMD EPYC, Intel Xeon).", "r²SCAN relaxation of the superlattice (120 atoms): 835 s on 16 vCPUs (Intel Xeon)."]}